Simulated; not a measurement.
{"material": "A free film of wurtzite (P6₃mc) GaN with (11-20) faces, 10 layers of cations thick, at its crystal's own lattice, with 3 × (HF taken up) on each face of the cell", "series": ["A free film of wurtzite (P6₃mc) GaN with (11-20) faces, 10 layers of cations thick, at its crystal's own lattice, with both faces ended alike. What changes is the ending.", "A free film of a compound in the phase wurtzite (P6₃mc) with (11-20) faces, 10 layers of cations thick, at its crystal's own lattice, with 3 × (HF taken up) on each face of the cell. What changes is the compound.", "A free film of wurtzite (P6₃mc) GaN with (11-20) faces, 10 layers of cations thick, at its crystal's own lattice, with n × (HF taken up) on each face of the cell. What changes is the number n."], "method": "Plane-wave PAW DFT in VASP 6.6.1, with static nuclei and a 600 eV cutoff, on a neutral periodic film of Ga20N20F6H6 with 14 Å of vacuum and a dipole correction. It was cut from the crystal's r²SCAN+rVV10 structure (indexed on a cell of 3.185, 3.185 and 5.188 Å at 90.0°, 90.0° and 120.0°), with a face of 5.188 × 5.516 Å at 90.0°. Energies are on a 2×3 k-mesh that is shifted off Γ. Levels are on a 4×4 one with Γ, which can miss a band's edge, and so are HSE06's energies, as differences from r²SCAN+rVV10's. One-shot HSE06 is HSE06's energy and levels on r²SCAN+rVV10's orbitals, without self-consistency. There is no vibrational energy, substrate or electrode. The learned potential PET-MAD, with an electrostatic term of ours, relaxed 740 arrangements of a face on 2 cuts of the crystal, with the inside held, and then 62 whole films. It also relaxed 6 starts made from the forms that like films take at another thickness or strain, in a smaller cell or in a like compound. With steps from PET-MAD, r²SCAN+rVV10 relaxed 8 structures, and this is the lowest that keeps the phase. The others ended +0.06, +0.25, +0.30, +0.33, +0.38, +0.39 and +0.47 eV from it. No larger cell was searched, and no other phase unless this film or a like one fell into it. Every atom was free, with no symmetry. The other functionals' values are single points on that structure and on its crystal's. By our own marks, a film keeps its phase if at most a twentieth of its middle layers' bonds break, as few are new, and as vectors they lie within 0.28 Å of the crystal's on average. A bond that moves by over 1.2 Å counts as broken.", "known_errors": ["We have no measured energy for this sort of ending.", "The crystals' ionisation energies in HSE06, one-shot or self-consistent, against 9 from photoemission on oxides and GaN: 7% off on average (our mark is 10%), and 3 are too large in size; the changes between them are 71% off (mark 50%), and 24 of 27 go the right way. This missed our marks.", "A search with twice the effort, from another seed, found a lower form, by over 0.02 J/m², in 3 of 34 films with an ending or moved ions that keep their phase. The largest gain was 0.09 J/m², or 8% of their mean surface energy.", "The records give the forms so found, but a film with no such start may have missed as much.", "With hydrogen on the faces, the levels depend on which of several nearly tied arrangements is lowest. In 33 of our first 94 watered films with several forms, those within 0.1 eV of each other differed by over 0.5 eV in the vacuum's step, and by up to 1.9 eV, or 30% of an ionisation energy.", "In PBEsol, Quantum ESPRESSO's energies for each area differ from VASP's by 1.1% on average, in 82 of our bare films.", "On average over the 22 of our bare GaN films that had both, one-shot HSE06 differs from self-consistent HSE06 by 0.2% in the energy for each area, +0.15 eV (+2.4%) in the ionisation energy and -0.00 eV (-0.1%) in the gap."], "doubts": ["It was cut through a plane of cations, which left at least one face grooved or stepped, with its outer plane only partly filled. Its layers here are equal groups of cations in order of their heights as cut, and one may span two planes."], "thickness_at_the_crystal's_density_nm": 1.59, "r²SCAN+rVV10_phase": "Of the 48 bonds that its middle has as cut, it has broken 0, and it has made 0 new. As vectors they lie 0.02 Å from the crystal's. The coordination there is 4.0. So it keeps its phase.", "energies": {"about": "The film's energy over that of its crystal and the gases, for the area of its two faces, so it's their mean. The cell takes up 6 HF, as free molecules at 0 K.", "surface_energy_J_per_m2": {"r²SCAN+rVV10": -1.311, "r²SCAN": -1.375, "PBEsol": -1.156, "LDA": -1.53, "one-shot HSE06": -1.134}, "the_compound's_usual_phase": "wurtzite (P6₃mc)", "the_film's_energy_over_that_phase's_crystal_and_the_gases_meV_per_cation": {"r²SCAN+rVV10": -234.3, "r²SCAN": -245.7, "PBEsol": -206.5, "LDA": -273.2, "one-shot HSE06": -202.6}, "coverage": "10.48 × (HF taken up) per nm²", "energy_of_the_change_from_the_bare_film_eV": {"for": "each (HF taken up)", "r²SCAN+rVV10": -2.086, "r²SCAN": -1.988, "PBEsol": -1.798, "LDA": -2.126, "one-shot HSE06": -1.791, "methods_agree_on_the_sign": "yes"}}, "r²SCAN+rVV10_stress": {"about": "The film's stress beyond its crystal's, as the mean of its two faces. It's positive where a face would shrink, and x is along the cell's first axis.", "surface_stress_N_per_m": {"xx": -1.17, "yy": -2.18, "xy": 0.0}}, "r²SCAN+rVV10_polarisation": {"cations'_mean_shift_against_the_anions_along_x_y_and_the_normal_A": {"in_the_crystal": [0.64, 0.0, 0.0], "in_the_film's_middle": [0.64, 0.0, 0.0]}, "about_that_shift": "The film's is the crystal's, plus the mean change in each middle cation's offset from the centre of the 5 anions that are its nearest in the unstrained crystal.", "that_shift_in_the_middle_along_the_crystal's_as_percent_of_it": 100}, "levels_eV": {"the_top's_vacuum_over_the_bottom's": {"r²SCAN+rVV10": 0.0, "r²SCAN": 0.0, "PBEsol": 0.0, "LDA": 0.0}, "about_the_edges": "Against the vacuum beside each face. The film's own edges are its last filled and first empty levels, wherever in the film they lie. The crystal's edges are those of the bulk, placed by the mean potential at the middle layers' cations, so they leave out surface states and confinement.", "the_film's_own_edges": {"r²SCAN+rVV10": {"top": {"ionisation_energy": 7.77, "electron_affinity": 5.1}, "bottom": {"ionisation_energy": 7.76, "electron_affinity": 5.1}, "gap": 2.66}, "one-shot HSE06": {"top": {"ionisation_energy": 8.32, "electron_affinity": 4.77}, "bottom": {"ionisation_energy": 8.32, "electron_affinity": 4.77}, "gap": 3.55}}, "the_crystal's_edges": {"r²SCAN+rVV10": {"top": {"ionisation_energy": 7.69, "electron_affinity": 5.41}, "bottom": {"ionisation_energy": 7.69, "electron_affinity": 5.4}, "gap": 2.28}, "one-shot HSE06": {"top": {"ionisation_energy": 8.24, "electron_affinity": 5.08}, "bottom": {"ionisation_energy": 8.23, "electron_affinity": 5.08}, "gap": 3.16}}, "change_in_the_crystal's_ionisation_energy_from_the_bare_film_as_the_faces'_mean": {"r²SCAN+rVV10": 1.61, "one-shot HSE06": 1.61, "methods_agree_on_the_sign": "yes"}}, "r²SCAN+rVV10_structure": {"about": "Coordinations are Hoppe's effective ones, with their weighted bond lengths. An anion's charge is Bader's, with its hydrogens'. A face's anions are those down to 1.2 Å under its outer layer of cations.", "space_group_within_0.05_A": "P2_1", "its_cut_leaves_two_like_faces": true, "the_crystal": {"coordination": 4.0, "bond_A": 1.949, "bader_charge_e": 1.62, "anions": ["2 N on 4 cations at 1.95 Å, -1.62 e"]}, "layers_of_cations_from_the_top": {"coordination": [4.6, 4.0, 4.0, 4.0, 4.0, 4.0, 4.0, 4.0, 4.0, 4.6], "bond_A": [1.926, 1.946, 1.944, 1.949, 1.948, 1.948, 1.949, 1.944, 1.946, 1.926], "bader_charge_e": [1.86, 1.64, 1.63, 1.62, 1.62, 1.62, 1.62, 1.63, 1.64, 1.86]}, "each_face's_anions_and_any_foreign_ones_inside": {"top": ["1 F on 1 cation at 1.77 Å, -0.73 e", "2 F on 2 cations at 2.00 Å, -0.78 e", "1 N on 4 cations at 1.94 Å, -1.61 e", "1 NH on 3 cations at 1.94 Å, -1.07 e", "1 NH2 on 2 cations at 1.96 Å, -0.44 e"], "bottom": ["1 F on 1 cation at 1.77 Å, -0.73 e", "2 F on 2 cations at 2.00 Å, -0.78 e", "1 N on 4 cations at 1.94 Å, -1.61 e", "1 NH on 3 cations at 1.94 Å, -1.07 e", "1 NH2 on 2 cations at 1.96 Å, -0.44 e"]}, "cell_A": [[5.188, 0.0, 0.0], [0.0, 5.516, 0.0], [0.0, 0.0, 33.1]], "fractional_positions": {"F": "0.7932 0.2816 0.7878; 0.0923 0.9275 0.7541; 0.8420 0.5898 0.7264; 0.3404 0.4100 0.2736; 0.5902 0.0723 0.2459; 0.2917 0.7177 0.2122", "H": "0.4469 0.2464 0.7656; 0.4130 0.5028 0.7446; 0.4536 0.7690 0.7147; 0.9526 0.2308 0.2853; 0.9118 0.4972 0.2554; 0.9453 0.7536 0.2344", "Ga": "0.9932 0.2587 0.7447; 0.0044 0.8281 0.6941; 0.5025 0.1742 0.6918; 0.0002 0.3308 0.6450; 0.5102 0.6644 0.6429; 0.0040 0.8317 0.5963; 0.5032 0.1659 0.5961; 0.0026 0.3327 0.5484; 0.5031 0.6664 0.5477; 0.0025 0.8331 0.5000; 0.5026 0.1665 0.5000; 0.0029 0.3332 0.4523; 0.5024 0.6669 0.4516; 0.0027 0.8338 0.4039; 0.5035 0.1679 0.4037; 0.0095 0.3353 0.3571; 0.4994 0.6688 0.3550; 0.0014 0.8255 0.3082; 0.5033 0.1715 0.3059; 0.4917 0.7409 0.2553", "N": "0.3584 0.3273 0.7413; 0.8708 0.1535 0.6920; 0.3777 0.8406 0.6890; 0.8839 0.6642 0.6442; 0.3774 0.3350 0.6442; 0.8798 0.1652 0.5964; 0.3806 0.8333 0.5957; 0.3795 0.3332 0.5481; 0.8798 0.6660 0.5480; 0.8792 0.1662 0.5002; 0.3792 0.8334 0.4997; 0.3795 0.3336 0.4519; 0.8792 0.6664 0.4518; 0.8802 0.1664 0.4043; 0.3793 0.8344 0.4036; 0.8766 0.6647 0.3558; 0.3831 0.3354 0.3558; 0.8767 0.1592 0.3110; 0.3697 0.8462 0.3080; 0.8570 0.6727 0.2587"}}, "notes_on_the_results": {"doubts": ["It lies on another cut of the crystal than the one that breaks the fewest bonds, on which it ended higher or left its phase. Like films may lie on either cut, and a difference between them can be mainly due to that.", "The bare film that its change counts from lies on another cut of the crystal, so that change includes rearranging the film from one cut to the other."]}, "run_times": ["a crystal's r²SCAN+rVV10 relaxation in VASP, with steps from PET-MAD (4 atoms): 391 s on 8 vCPUs (AMD EPYC).", "a search of the faces with the learned potential PET-MAD, 6 runs (40 to 52 atoms): 118 to 282 s each on 16 vCPUs (AMD EPYC, Intel Xeon).", "a film's r²SCAN+rVV10 relaxation in VASP, with steps from PET-MAD (40 atoms): 1,144 s on 16 vCPUs (AMD EPYC).", "a film's r²SCAN+rVV10 relaxation in VASP, with steps from PET-MAD, 9 runs (52 atoms): 445 to 2,318 s each on 32 vCPUs (AMD EPYC, Intel Xeon).", "relaxations with the learned potential PET-MAD, 4 runs (52 atoms): 20 to 47 s each on 8 vCPUs (AMD EPYC).", "a film's single points in VASP, in r²SCAN+rVV10, r²SCAN, PBEsol and the LDA, with Bader's charges by critic2 (52 atoms): 801 s on 32 vCPUs (Intel Xeon).", "a film's one-shot HSE06 single point in VASP, after one in r²SCAN+rVV10 (52 atoms): 1,615 s on 32 vCPUs (AMD EPYC).", "a crystal's single points in VASP, in r²SCAN+rVV10, r²SCAN, PBEsol and the LDA, with Bader's charges by critic2, 2 runs (4 atoms): 211 to 286 s each on 8 vCPUs (AMD EPYC).", "a crystal's one-shot HSE06 single point in VASP, after one in r²SCAN+rVV10, 2 runs (4 atoms): 320 to 599 s each on 8 vCPUs (AMD EPYC).", "a film's single points in VASP, in r²SCAN+rVV10, r²SCAN, PBEsol and the LDA, with Bader's charges by critic2 (40 atoms): 1,073 s on 16 vCPUs (Intel Xeon).", "a film's one-shot HSE06 single point in VASP, after one in r²SCAN+rVV10 (40 atoms): 1,998 s on 16 vCPUs (AMD EPYC).", "a molecule's r²SCAN+rVV10 relaxation in VASP, and its single points in the other functionals (2 atoms): 496 s on 16 vCPUs (AMD EPYC)."]}